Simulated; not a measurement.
{"formula": "Cs2TlCd2Cl7", "space_group": "I4/mmm", "property": "relaxed structure and formation energy", "method": {"name": "r²SCAN+rVV10", "program": "our DFT code"}, "notes": ["A learned potential took the relaxation's first steps, and DFT finished it. No distortion of lower symmetry was looked for, except any that an order of spins or orbitals brings, so the crystal may be unstable against one.", "The values with spin–orbit coupling rest on a further run, with no atom moved. All the others leave it out. In our tests on six compounds, our DFT code and VASP differed by 0.01 eV per atom on average in the coupling's effect on the formation energy.", "The hull is built from a list of measured and predicted phases of these elements, in the same method. Most of those were relaxed by a learned potential and then loosely by DFT, which in a few left the potential's cell as it was.", "Without spin–orbit coupling, which lowers free atoms of Tl, Pb, Bi and Po, the cohesive energy is too high.", "A label such as Cl1 counts that element's sites, in the structure's order.", "The formation energy is relative to bcc Cs, hcp Tl, hcp Cd and Cl₂ molecules.", "Our list of phases has no other structure of this formula, so none was compared.", "Without spin–orbit coupling, the gap in r²SCAN+rVV10 of a halide of Tl or Pb is typically about 10% too narrow."], "values": {"formation_energy_eV_per_atom": -1.729, "energy_above_hull_meV_per_atom": 27, "cohesive_energy_eV_per_atom": 3.04, "band_gap_eV": 3.2, "gap_is_direct": false, "least_direct_gap_eV": 3.77, "density_g_per_cm3": 4.31, "volume_Å3_per_atom": 30.26, "magnetic_order": "none", "formation_energy_with_spin_orbit_eV_per_atom": -1.711, "band_gap_with_spin_orbit_eV": 3.2, "least_direct_gap_with_spin_orbit_eV": 3.75, "dimensions_of_bonding": 3, "is_polar": false, "nearest_neighbours_Å": {"Cd–Cl": 2.57, "Cs–Cl": 3.44, "Tl–Cl": 3.56}, "neighbours": {"Cs": "9 Cl (1 at 3.44, 4 at 3.54 and 4 at 3.69 Å)", "Tl": "12 Cl (8 at 3.56 and 4 at 3.67 Å) [TlCl₁₂ cuboctahedron]", "Cd": "6 Cl (1 at 2.57, 4 at 2.60 and 1 at 2.61 Å) [CdCl₆ octahedron, angles 86 to 94°]", "Cl1": "2 Cd at 2.61 Å (180° apart) and 4 Tl at 3.67 Å", "Cl2": "1 Cd at 2.57 Å and 5 Cs (1 at 3.44 and 4 at 3.69 Å)", "Cl3": "2 Cd at 2.60 Å (172° apart), 2 Cs at 3.54 Å and 2 Tl at 3.56 Å"}, "lowest_mixture_of_other_formulas": [{"formula": "CsCdCl3", "space_group": "P6_3/mmc", "share_of_atoms": 0.833, "formation_energy_eV_per_atom": -1.864, "structure_is_from": "the Materials Project"}, {"formula": "TlCl", "space_group": "Pm-3m", "share_of_atoms": 0.167, "formation_energy_eV_per_atom": -1.214, "structure_is_from": "the Materials Project"}], "energy_above_that_mixture_meV_per_atom": 27}, "structure": {"cell": {"a": 5.194, "c": 26.919}, "sites": [["Cs", "4e", 0, 0, 0.1799], ["Tl", "2a", 0, 0, 0], ["Cd", "4e", 0, 0, 0.4032], ["Cl", "2b", 0, 0, 0.5], ["Cl", "4e", 0, 0, 0.3076], ["Cl", "8g", 0, 0.5, 0.0903]], "relaxed_in": "r²SCAN+rVV10", "before_relaxation": {"source": "a calculated one from the Alexandria database", "space_group": "I4/mmm", "cell": {"a": 5.316, "c": 27.402}, "sites": [["Cs", "4e", 0, 0, 0.1798], ["Tl", "2a", 0, 0, 0], ["Cd", "4e", 0, 0, 0.4037], ["Cl", "2b", 0, 0, 0.5], ["Cl", "4e", 0, 0, 0.3089], ["Cl", "8g", 0, 0.5, 0.091]]}}, "notes_on_the_results": {"notes": ["Through its 12 Cl, Tl shares faces with 4 Tl and 8 Cd, and corners with 4 Tl. Through its 6 Cl, Cd shares faces with 4 Tl, and corners with 5 Cd (Cd–Cl–Cd 172 to 180°). That count leaves out Cs.", "No moments survive from a start with parallel spins.", "The band gap is indirect, from the zone-boundary point k = (0.5, 0, 0.5) to Γ. The least direct gap lies at the zone-boundary point k = (0, 0, 1). Here k is in the reciprocal axes of the conventional cell."], "on_the_method": {"known_error": "On compounds with a large volume per atom in our tests, it missed measured formation enthalpies by 0.06 eV per atom and volumes by 1.7% on average. Its competing phases and elements may have used any of our builds. Put on one zero, their energies agreed within 0.13 meV per atom in nine of ten, but about one magnetic run in fifty ended in another state."}}, "run_times": {"relaxation_and_ground_state": ["The learned potential PET-MAD, first guess at the structure, which DFT may not use (12 atoms): 16 s on 4 vCPUs (AMD EPYC).", "Our DFT code, r²SCAN+rVV10 single point, 2 runs (12 atoms, 25 k-points): 14 s and 15 s (spin-polarised) on 4 vCPUs (Intel Xeon).", "Our DFT code, r²SCAN+rVV10 relaxation (12 atoms, 25 k-points, 6 steps): 31 s on 4 vCPUs (Intel Xeon).", "Our DFT code, r²SCAN+rVV10 relaxation (12 atoms, 100 k-points, 2 steps): 8 s on 16 vCPUs (Intel Xeon).", "Our DFT code, r²SCAN+rVV10 single point with band energies, 2 runs (12 atoms, 25 k-points): 15 s (bands at 22 k-points) and 29 s (bands at 32 k-points) on 4 vCPUs (Intel Xeon).", "Our DFT code, r²SCAN+rVV10+SOC single point with band energies (12 atoms, 25 k-points, bands at 10 k-points): 18 s on 16 vCPUs (Intel Xeon).", "Together these used 15 vCPU-minutes."]}}